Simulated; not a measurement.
{"film": "amorphous In–Ga–Zn oxide (In:Ga:Zn = 1:3:2)", "defect": "an oxygen vacancy", "method": "Plane-wave PAW DFT in VASP 6.6.1, with the potentials In_d, Ga_d_GW, Zn, O and H, at 450 eV, in a periodic amorphous cell of about 72 metal atoms, made self-consistent at the one k-point (¼, ¼, ¼). Each run begins with a rough one in PBEsol, which in a charged cell gives a BRMIX warning, as it starts from neutral atoms. Every run is a single point at a structure that r²SCAN relaxed in our DFT code, in a cell that a learned potential had quenched. A defect's structure is a minimum from a search about one site. It needn't be the lowest there, nor its charge the stable one. The cell has one defect for about 100 O, and a uniform background cancels any charge. Its O are matched to the perfect film's by the least movement, which also names any vacant site, and a distance from the defect is from the nearest of that site and its H. r²SCAN and LAK are meta-GGAs, and HSE06 is a screened hybrid. A shift is a core electron's binding energy, as XPS sees it, less its element's mean in the perfect cell. An initial-state shift has no hole, and is that of the depth of r²SCAN's 1s level, for the metals too. A shift with the hole comes from the cost in total energy of taking an electron from one atom's O 1s, In 3d, Ga 2p or Zn 2p shell and out of the cell, while the valence electrons relax, without spin, and the atoms and the other core electrons are held. That cost less the 1s level's depth is set against its mean over eight O, or two atoms of that metal, drawn at random from the perfect cell, and the difference is added to the initial-state shift. A defect's cell is aligned with the perfect one on the levels of the half of the atoms that lie furthest from the defect. The atoms described are any hydroxyl's O, the nearest metal to any H on metal and, where electrons are trapped, the nearby metal or pair of metals whose spheres gain most s electrons in r²SCAN. Beside an H, those must also match the metals that hold the electrons in our DFT code. If that leaves no O or no metal, the most changed one is added, which is that within 4 Å whose 1s level the defect moves most, up or down. In, Ga and Zn count as bonded to O within 2.65, 2.35 and 2.5 Å, and to H within 2.45, 2.2 and 2.25, and H to O within 1.3.", "film's_making": "The film is modelled by 8 cubic, periodic and stoichiometric cells of 168 atoms, with no surface and no hydrogen of their own. A learned potential cooled each from a melt, at 10 K/ps from 1,900 to 700 K, at no pressure. r²SCAN relaxed the cells to zero pressure, though a cube keeps a shear stress of about 1 GPa, and aged them: it put a vacancy (neutral, and +2) or a proton at each O, or a hydride beside each metal atom, relaxed, undid that and relaxed again, and kept any form that was over 0.04 eV lower with no O–O or metal–metal bond. A wider search can still find lower ones. A sputtered or ALD film isn't made so, and its structure may differ.", "known_errors": "An initial-state shift can have the wrong sign beside a defect: in our first 450 or so defects, r²SCAN's hole added 0.4 to 1.0 eV at a hydroxyl, and took 0.3 to 1.0 eV from a metal with trapped electrons, 0.2 ± 0.1 from a hydride's metal and 0.1 ± 0.2 from an O beside a vacancy. Beside a charged defect that was alone, with no free carriers, the shifts would be roughly 0.2 eV higher for each positive charge and lower for each negative one, which can be 100% of them, and that isn't added. The few drawn atoms leave the zero of the shifts with a hole unsure by about 0.04 eV, or 8% of a shift of 0.5 eV. In five defects' cells, a cutoff of 600 eV or four k-points moved r²SCAN's shifts by at most 0.01 eV, or 2% of their mean size. Between gases, such shifts were within about 5% of those of PySCF with all electrons, though each metal had only two or three gases. No larger cell was tried, and no second code has repeated a film.", "lab_check": "Against hydroxyls' measured O 1s shifts in eight crystalline hydroxides and oxyhydroxides, r²SCAN's were 14% (0.16 eV) off on average, mostly too small, which passes our bar of 25%. LAK's and HSE06's were 12% off. In amorphous InGaZnO₄, ZnGa₂O₄ and ZnAl₂O₄, seven separations of O 1s from a metal's line, less the same in that metal's own oxide, were 92% (0.23 eV) off in r²SCAN, which misses that bar, though the sources themselves scatter by 0.1 to 0.3 eV. The shifts of metal–metal bonds in GaSe and InSe had the right sign and were 33% too small, but are too few for a test. No shift at a vacancy or a hydride was checked.", "series": "XPS shifts: oxygen vacancies in amorphous In–Ga–Zn oxide (In:Ga:Zn = 1:3:2)", "cell": {"name": "cell 6, site 122", "atoms_with_no_defect": "In12 Ga36 Zn24 O96", "side_Å": 12.77, "film's_density_g/cm³": 5.48}, "charge": "0", "metals_about_the_vacant_site_in_the_perfect_film": "Ga2Zn2", "atoms_within_4_Å_of_the_defect_or_described_below,_by_their_numbers_in_this_cell,_xyz_in_Å": "the vacant site: 0.00 0.00 0.00; Zn 50: -1.14 0.15 1.03; Ga 34: 1.25 0.81 0.41; O 84: -0.32 -1.09 -1.77; Zn 60: -1.08 0.79 -1.83; Ga 21: 0.01 -2.27 -0.36; O 135: 0.36 -2.05 1.50; O 115: 2.66 -0.52 0.51; O 160: -2.82 -0.32 0.07; O 108: 1.69 2.13 -0.93; O 81: -1.42 1.73 2.30; O 94: -2.00 2.38 -0.99; O 112: 1.76 2.16 1.70; O 83: -1.92 -1.06 2.50; Ga 13: -1.78 2.87 0.87; O 142: 0.18 1.24 -3.28; O 120: -1.50 -3.25 -0.08; Zn 54: 0.32 1.70 3.16; O 137: 1.60 -3.22 -0.59; Ga 24: 0.60 -1.30 -3.36; Ga 44: -0.33 -1.71 3.28; Zn 69: -2.80 -2.22 1.10; Zn 66: -3.29 -0.85 -1.74; In 5: 2.41 -2.65 1.42; O 88: 0.56 -0.16 3.83; Ga 42: 1.30 2.56 -2.66", "atoms": [{"line": "O 1s of atom 112", "is": "the most changed O within 4 Å", "neighbours_(and_how_many_O_each_metal_has)": "Zn at 1.93 Å (5 O), Ga at 1.94 Å (3 O), Zn at 2.10 Å (4 O), Zn at 2.10 Å (4 O)", "from_the_defect_Å": 3.27, "in_the_perfect_film": "Ga at 1.87 Å (4 O), Zn at 1.95 Å (5 O), Zn at 2.12 Å (4 O), Zn at 2.15 Å (4 O)", "moved_from_there_Å": 0.06, "initial-state_shift_in_r²SCAN_eV": -0.09, "of_which_the_change_from_the_perfect_film_eV": -0.39, "shift_with_the_hole_eV": {"r²SCAN": -0.4, "LAK": -0.42, "HSE06": -0.44}}, {"line": "Ga 2p of atom 34", "is": "a metal with a share of the trapped electrons", "neighbours": "O at 1.92, 1.93 and 1.94 Å; nearest metal Zn at 2.56 Å", "from_the_defect_Å": 1.55, "in_the_perfect_film": "O at 1.84, 1.85, 1.87 and 1.87 Å; nearest metal Zn at 2.91 Å", "moved_from_there_Å": 0.36, "s_electrons_gained_in_r²SCAN": 0.1, "initial-state_shift_in_r²SCAN_eV": -0.03, "of_which_the_change_from_the_perfect_film_eV": -0.26, "shift_with_the_hole_eV": {"r²SCAN": -0.58, "LAK": -0.58, "HSE06": -0.6}}], "other_atoms_within_4_Å": {"columns": "the atom (and its neighbours), its distance from the defect in Å, its initial-state shift in r²SCAN, and the change in that from the perfect film, in eV", "rows": ["Zn 50 (3 O, was 4 O) 1.55 0.82 0.82", "O 84 (Ga2Zn, was Ga2Zn2) 2.10 0.52 0.29", "Zn 60 (4 O, was 5 O) 2.27 0.66 0.36", "Ga 21 (4 O, was 5 O) 2.30 0.17 0.16", "O 135 (InGa2, was InGa2Zn) 2.57 -0.32 0.08", "O 115 (InGa2) 2.75 -0.12 -0.24", "O 160 (GaZn3) 2.84 -0.39 0.05", "O 108 (Ga2Zn) 2.87 -0.21 -0.38", "O 81 (Ga2Zn2, was GaZn2) 3.21 0.22 -0.07", "O 94 (InGaZn2) 3.26 0.69 0.12", "O 83 (Ga2Zn2) 3.33 0.16 -0.24", "Ga 13 (4 O) 3.49 0.28 0.06", "O 142 (Ga2Zn) 3.52 0.20 -0.04", "O 120 (InGaZn2) 3.59 -0.17 0.18", "Zn 54 (4 O) 3.60 0.16 -0.03", "O 137 (InGa2Zn, was InGaZn) 3.64 0.07 0.19", "Ga 24 (4 O) 3.65 0.00 0.09", "Ga 44 (5 O) 3.72 0.05 0.04", "Zn 69 (5 O) 3.74 -0.09 -0.05", "Zn 66 (4 O) 3.82 0.13 0.32", "In 5 (6 O) 3.85 -0.29 0.06", "O 88 (InGaZn) 3.87 -0.14 -0.06", "Ga 42 (4 O) 3.91 -0.02 -0.12"]}, "initial-state_shifts_in_r²SCAN_of_the_cell's_95_O": {"mean_change_from_the_perfect_film_of_the_13_within_4_Å_eV": -0.04, "greatest_eV": {"here": 0.74, "at_the_same_sites_in_the_perfect_film": 0.85}, "number_over_+0.8_eV": {"here": 0, "at_the_same_sites_in_the_perfect_film": 1}}, "mean_seconds_for_one_hole_on_16_vCPUs,_with_the_last_two_starting_from_r²SCAN's_orbitals": {"the start in PBEsol": 239, "r²SCAN": 437, "LAK": 404, "HSE06": 2595}, "run_times": ["r²SCAN ground state, with core levels and field gradients, in VASP, 2 runs (167 to 168 atoms): 831 to 1,169 s each on 16 vCPUs (AMD EPYC).", "single points with a core hole in r²SCAN, then LAK, then HSE06, in VASP, 2 runs (167 atoms): 3,601 to 3,753 s each on 16 vCPUs (AMD EPYC).", "LAK ground state, with core levels and field gradients, in VASP (167 atoms): 1,135 s on 16 vCPUs (AMD EPYC).", "HSE06 ground state, with core levels and field gradients, in VASP (167 atoms): 3,377 s on 16 vCPUs (AMD EPYC)."]}